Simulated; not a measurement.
{"formula": "MgPd9Sb2", "space_group": "P4/mmm", "property": "optical response and colour of a metal", "method": {"name": "r²SCAN", "program": "dft", "known_error": "In our tests on 21 metals, its reflectance near 633 nm missed the measured one by 4 percentage points in the median, but by 19 to 28 in copper, TiN and AuAl₂, and in an earlier test by 38 in VN."}, "notes": ["The spectrum is that of independent particles, without local fields or spin–orbit coupling. The free electrons' damping isn't calculated, but taken as 0.1 eV. The transitions between bands are smeared by 0.1 eV, and their lifetimes, which would smooth peaks and dips, are left out.", "A reflectance is a flat surface's at normal incidence, and the colour is that of its mirror reflection in daylight. They and ε are means over polarisations. The film is free-standing and has that mean ε, and the sunlight is AM1.5G. The sphere is far smaller than the wavelength, and a value for a range is a mean over photon energy.", "The lowest plasmon is taken as the first energy at which ε₁ rises through zero with an ε₂ under 2, or under 5 if that zero is sharp."], "structure": {"cell": {"a": 3.995, "c": 11.938}, "sites": [["Mg", "1a", 0, 0, 0], ["Pd", "1c", 0.5, 0.5, 0], ["Pd", "2e", 0, 0.5, 0.5], ["Pd", "2h", 0.5, 0.5, 0.3356], ["Pd", "4i", 0, 0.5, 0.1647], ["Sb", "2g", 0, 0, 0.3239]], "relaxed_in": "r²SCAN", "starting_structure": "a calculated one from the Alexandria database"}, "values": {"unscreened_plasma_energy_of_free_electrons_eV": 2.36, "polarisation_of_plasmon_and_onset": "none, as they are those of the mean ε", "lowest_plasmon_eV": null, "interband_onset_eV": null, "reflectance_percent": {"450 nm": 65, "550 nm": 64, "633 nm": 63, "650 nm": 63}, "permittivity_at_633_nm": {"ε1": -4.4, "ε2": 32}, "interband_ε2": {"0.5 eV": 50, "0.75 eV": 59, "1 eV": 57, "1.25 eV": 46, "1.5 eV": 40, "2 eV": 31, "3 eV": 12, "5 eV": 6.0}, "plasmonic_quality_−ε1/ε2_at_633_nm": 0.14, "colour_CIELAB": {"L*": 84, "a*": 0, "b*": -1, "C*": 1}, "sunlight_absorbed_by_an_opaque_piece_percent": 36, "daylight_through_a_10_nm_film_percent": 15, "width_of_hyperbolic_range_eV": 0.0, "absorption_of_a_small_sphere_in_water_um2_per_um3": {"400 to 700 nm": 13, "700 to 1350 nm": 3.3}, "mean_interband_ε2_from_800_to_2500_nm": 51}, "ground_state": {"method": "r²SCAN", "program": "dft", "energy_above_hull_meV_per_atom": 12, "magnetic_order": "none"}, "notes_on_the_results": {"notes": ["The mean ε₁ first rises through zero at 0.25 eV, but with an ε₂ of 80 that is too damped to count as a plasmon. The mean ε has no plasmon up to 24 eV.", "Up to 8 eV, the mean ε₂ of the transitions between bands has a local peak of 62 at 0.8 eV. It is already over 1 at 0.3 eV, the lowest energy that is looked at, so no onset is given.", "At 633 nm, depending on the polarisation, it reflects 64% across c and 62% along c, a contrast of 3 points by the unrounded values.", "The absorption of a small sphere of it in water has no strong, clear peak between 0.5 and 5 eV, but rises to 75 μm² per μm³ by 5 eV. The sphere's plasmon needs ε₁ near −3.5 and a small ε₂.", "From 1.42 eV to 1.62 eV, ε₁ is negative for one polarisation and positive for another, and that is the widest of several such stretches. But to count as hyperbolic it has to be larger in size than ε₂ in both, and no such range is 0.05 eV wide. Within that stretch it comes nearest at 1.45 eV, where ε is −1.6 + 44i across c and 1.3 + 40i along c."]}, "run_times": {"this_property": ["r²SCAN single point with independent-particle optics (12 atoms, 324 k-points, 162-point k-mesh for the optics, 206 bands, k·p interpolation between the k-points): 2.5 min on 4 vCPUs (Intel Xeon)."]}}